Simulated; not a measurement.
{"formula": "Bi4Sb2S9", "space_group": "C2/c", "property": "spin–orbit splittings at the band edges", "method": {"name": "r²SCAN with spin–orbit coupling", "program": "dft", "known_error": "In our tests on 11 semiconductors with no atom heavier than tellurium, r²SCAN's split-off energies were typically 5% under the measured ones (in Carrier and Wei, arXiv:cond-mat/0403409), while its gaps are usually too narrow, and its spin splittings have had only one test against measurement (Sakano et al., arXiv:1205.3005)."}, "notes": ["The bands, and so the gap, were made self-consistent with spin–orbit coupling, with no atom moved.", "The crystal has an inversion, which with time reversal keeps every level twofold, so no band's spins are split.", "Coordinates of k are in the reciprocal axes of the conventional cell.", "The remaining notes are on the crystal's structure and ground state.", "Without spin–orbit coupling, the gap in r²SCAN+rVV10 of a compound of Pb, Bi or Po can be far wider than the real one, as it is in PbTe and Bi₂Te₃.", "With spin–orbit coupling a gap in r²SCAN+rVV10 is usually too narrow, so it needn't be nearer the real one than the gap without."], "caution": "The crystal's structure or ground state is in some doubt; see the notes after the results.", "values": {"r²SCAN_gap_without_the_coupling_eV": 1.52, "r²SCAN_gap_with_the_coupling_eV": 1.21, "valence_top_at": "near k = (0, 0.15, 0.01)", "conduction_bottom_at": "near k = (0.75, 0, −0.37)", "valence_spin_splitting_meV": 0, "valence_spin_splitting_coefficient_α_eV_Å": 0, "conduction_spin_splitting_meV": 0, "conduction_spin_splitting_coefficient_α_eV_Å": 0}, "structure": {"cell": {"a": 11.401, "b": 7.698, "c": 18.958, "beta": 88.01}, "sites": [["Bi", "8f", 0.166, 0.0097, 0.4803], ["Bi", "8f", 0.163, 0.0125, 0.6793], ["Sb", "8f", 0.0095, 0.5002, 0.8457], ["S", "4e", 0, 0.7368, 0.25], ["S", "8f", 0.0174, 0.1599, 0.0731], ["S", "8f", 0.1506, 0.3332, 0.2657], ["S", "8f", 0.1582, 0.2522, 0.5791], ["S", "8f", 0.1767, 0.3496, 0.9035]], "relaxed_in": "r²SCAN+rVV10", "starting_structure": "a calculated one from the Alexandria database"}, "ground_state": {"method": "r²SCAN+rVV10", "program": "dft", "energy_above_hull_meV_per_atom": 75, "magnetic_order": "none"}, "notes_on_the_results": {"notes": ["Without the coupling, neither edge is a threefold level that lies clear of the other bands, so no split-off energy is given.", "The remaining notes are on the crystal's structure and ground state.", "The ground state's band edges weren't searched for again with spin–orbit coupling, so its gap with that may be too wide."]}, "run_times": {"this_property": ["r²SCAN single point, 2 runs (30 atoms): 5 s (15 k-points) and 15 s (48 k-points) on 16 vCPUs (AMD EPYC).", "r²SCAN single point with band energies, 4 runs (30 atoms, 15 k-points): from 17 s (bands at 26 k-points) to 35 s (bands at 67 k-points) on 16 vCPUs (AMD EPYC), summing to 1.8 min.", "r²SCAN+SOC single point with band energies (30 atoms, 15 k-points, with a search for the band edges over many further k-points): 48 s on 16 vCPUs (AMD EPYC).", "Together these used 46 vCPU-minutes."]}}